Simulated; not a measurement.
{"formula": "Sr2Nb2O7", "space_group": "Cmc2_1", "property": "the electronic and static permittivities, Born charges and optical vibrations at Γ", "method": {"name": "the dielectric response, starting from the crystal as relaxed in r²SCAN+D3", "program": "our DFT code", "run_in": "r²SCAN+D3", "as_run": ["Our DFT code calculated the response to a field and the vibrations at Γ by perturbation theory in r²SCAN+D3, for the relaxed crystal."], "by_quantity": ["birefringence: r²SCAN+D3, of the electrons alone, at long wavelengths; in size", "refractive index: r²SCAN+D3, of the electrons alone, at long wavelengths"], "in_general": "Perturbation theory gives the electronic permittivity and, except in most magnets, the Born charges. Where it can't take the ground state's functional, another stands in. Harmonic vibrations give the ions' part. Against measurements, r²SCAN's electronic permittivity was typically 5% off (HSE06's 2%), at worst 31% high or 66% low, and the top frequency 3%. Across 120 crystals, r²SCAN's static permittivity was typically 4% off below 20, and 21% above. Our DFT code gives the electrons' response and force constants. A repeat uses VASP. Our own scripts take slopes where runs give only forces or Berry phases, impose symmetry and sum rules, find the modes, and apply Gonze and Lee's formulas."}, "notes": ["Our DFT code calculated the response to a field and the vibrations at Γ by perturbation theory in r²SCAN+D3, for the relaxed crystal."], "values": {"electronic_permittivity": 4.37, "static_permittivity": 44.3, "refractive_index": 2.092, "birefringence": 0.127, "lowest_optical_vibration_at_Γ_in_cm⁻¹": 48, "highest_vibration_at_Γ_without_the_longitudinal_shift_in_cm⁻¹": 865, "highest_vibration_at_Γ_with_the_longitudinal_shift_in_cm⁻¹": 874}, "structure": {"cell": {"a": 3.956, "b": 26.676, "c": 5.713}, "sites": [["Sr", "4a", 0, 0.0516, 0], ["Sr", "4a", 0, 0.2067, 0.4302], ["Nb", "4a", 0, 0.3377, 0.4655], ["Nb", "4a", 0, 0.4416, 0.998], ["O", "4a", 0, 0.0488, 0.5238], ["O", "4a", 0, 0.1511, 0.0015], ["O", "4a", 0, 0.2845, 0.6768], ["O", "4a", 0, 0.3, 0.201], ["O", "4a", 0, 0.3884, 0.7958], ["O", "4a", 0, 0.4075, 0.3032], ["O", "4a", 0, 0.492, 0.7476]], "relaxed_in": "r²SCAN+D3", "starting_structure": "a measured one from the Crystallography Open Database"}, "notes_on_the_results": {"notes": ["Electronic permittivity ε∞, with the ions held: 4.63 along a, 4.10 along b and 4.40 along c, with a mean of 4.37. Well below the gap and above the vibrations, the mean gives a refractive index of 2.092, and the birefringence is 0.127.", "Born charges in e, as means over directions, with their range over an element's sites: Sr +2.44 to +2.76, Nb +6.51 to +6.79, O −2.95 to −2.20.", "Static permittivity, with the ions free and the cell held: 65.9 along a, 33.2 along b and 33.9 along c, with a mean of 44.3. Of the 40.0 that the ions add to the mean, 12.0 comes from the vibration at 175 cm⁻¹ (kinetic energy 74% O and 18% Nb), 5.58 from that at 108 cm⁻¹ (48% Sr and 44% Nb) and 4.75 from that at 48 cm⁻¹ (43% Sr, 35% Nb and 23% O). The polar vibrations' mean frequency, weighted by what each adds and taken over inverse squares, is 94 cm⁻¹.", "Optical vibrations at Γ, without the longitudinal shift, run from 48 to 865 cm⁻¹, and number 63. The lowest one's kinetic energy is 43% Sr, 35% Nb and 23% O, and the highest one's 93% O. With the field that a long polar wave brings, the highest frequency in any direction is 874 cm⁻¹, and that vibration's kinetic energy is 86% O and 13% Nb."]}, "run_times": {"this_calculation": ["Our DFT code, r²SCAN+D3 DFPT Γ-point phonons, permittivity and Born charges with their ground state (22 atoms, 40 k-points, further k-points of its own for the field's response): 1.7 min on 16 vCPUs (AMD EPYC).", "Our DFT code, r²SCAN+D3 DFPT Γ-point phonons with their ground state (22 atoms, 189 k-points): 3.5 min on 16 vCPUs (Intel Xeon).", "Together these used 82 vCPU-minutes."]}}